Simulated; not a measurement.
{"formula": "Ag4Te2SeS5", "space_group": "Amm2", "property": "one free layer's structure and bands, and the energy to peel it off the crystal", "method": {"name": "r²SCAN+rVV10", "program": "dft", "known_error": "In our tests its exfoliation energies lay within the wide scatter of measurements for three crystals and 35% under the one measurement for a fourth, and of gapless layers only graphene has been compared, whose work function it put 0.3 eV too low."}, "notes": ["The layer's values leave out spin–orbit coupling.", "The shortest contact between the crystal's layers is Te–S.", "The layer was relaxed with about 14 Å of vacuum between its images, keeping its symmetry, and wasn't tested for distortions or unstable vibrations. Its cell is converged to about 0.3% by its stress, with any steps made between relaxations in fixed cells.", "The space group and the ground state are the bulk crystal's, as are the sizes of the errors in the later notes, though their warnings about the method hold for the layer too."], "caution": "Some of these results are doubtful; see the notes after them.", "structure": {"free_layer": {"layer_group_in_its_standard_setting": "pm2m", "cell": {"a": 4.444, "b": 7.776, "gamma": 90.0}, "columns": ["element", "x", "y", "height_Å"], "atoms": [["Ag", 0.4622, 0.5, -1.816], ["Ag", 0.1462, 0.2147, 0.0], ["Ag", 0.1462, 0.7853, 0.0], ["Ag", 0.4622, 0.5, 1.816], ["Te", 0.5467, 0.0, -2.718], ["Te", 0.5467, 0.0, 2.718], ["Se", 0.8559, 0.5, 0.0], ["S", 0.1997, 0.2308, -2.572], ["S", 0.1997, 0.7692, -2.572], ["S", 0.5989, 0.0, 0.0], ["S", 0.1997, 0.2308, 2.572], ["S", 0.1997, 0.7692, 2.572]], "relaxed_in": "r²SCAN+rVV10"}, "bulk_crystal": {"cell": {"a": 7.75, "b": 17.143, "c": 4.435}, "sites": [["Ag", "4c", 0.2828, 0, 0], ["Ag", "4d", 0, 0.1099, 0.3215], ["Te", "4e", 0.5, 0.1581, 0.3981], ["Se", "2a", 0, 0, 0.7021], ["S", "2b", 0.5, 0, 0.4476], ["S", "8f", 0.2687, 0.1499, 0.0469]], "relaxed_in": "r²SCAN+rVV10", "starting_structure": "a calculated one from the Alexandria database"}}, "values": {"exfoliation_energy_meV_per_Å2": 17.9, "exfoliation_energy_meV_per_atom": 51, "exfoliation_energy_from_a_better_stacking_meV_per_Å2": 22.3, "layer_band_gap_eV": 0.0, "layer_states_at_fermi_level_per_eV_per_atom": 0.22, "layer_work_function_eV": 4.85, "layer_magnetic_order": "none", "layer_thickness_between_outermost_nuclei_Å": 5.44, "layer_strain_when_freed_percent": {"least": 0.2, "greatest": 0.3}, "layer_spacing_in_the_crystal_Å": 8.57, "shortest_contact_between_layers_Å": 3.81}, "ground_state": {"method": "r²SCAN+rVV10", "program": "dft", "energy_above_hull_meV_per_atom": 85, "magnetic_order": "none"}, "notes_on_the_results": {"notes": ["By an estimate from runs of rigid layers, the crystal would gain 4.4 meV/Å² by sliding its layers to another stacking.", "The remaining notes are on the crystal's structure and ground state.", "The crystal's relaxation moved far from the starting structure."]}, "run_times": {"this_property": ["r²SCAN+rVV10 single point, 10 runs (12 atoms): from 17 s (91 k-points, cell with vacuum) to 61 s (728 k-points) on 16 vCPUs (AMD EPYC), summing to 6.9 min.", "r²SCAN+rVV10 relaxation in a fixed cell, 4 runs (12 atoms, 91 k-points, cell with vacuum, 6 steps): 26 to 39 s each on 16 vCPUs (AMD EPYC), summing to 2.1 min.", "r²SCAN+rVV10 single point with band energies (12 atoms, 91 k-points, bands at 102 k-points, cell with vacuum): 39 s on 16 vCPUs (AMD EPYC).", "Together these used 2.6 vCPU-hours."]}}